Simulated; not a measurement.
{"formula": "Ag3TcBr2F6", "space_group": "C2/m", "property": "a calculation that gave no result", "of": {"calculation": "magnetocrystalline anisotropy", "settings": {"functional": "r2SCAN", "self-consistent": false}}, "method": {"name": "magnetocrystalline anisotropy, for the crystal as relaxed in r²SCAN", "program": "dft"}, "notes": ["The remaining notes are on the crystal's structure and ground state.", "Without a U, r²SCAN can turn an insulating oxide or halide with moments into a metal.", "r²SCAN can give a metal moments that are too large, or that the real one lacks, and can choose the wrong order."], "structure": {"cell": {"a": 13.344, "b": 6.706, "c": 4.805, "beta": 88.8}, "sites": [["Ag", "2a", 0, 0, 0], ["Ag", "4f", 0.25, 0.25, 0.5], ["Tc", "2d", 0, 0.5, 0.5], ["Br", "4i", 0.1887, 0, 0.1382], ["F", "4i", 0.3811, 0, 0.7245], ["F", "8j", 0.0626, 0.2946, 0.7141]], "relaxed_in": "r²SCAN", "starting_structure": "a calculated one from the Alexandria database"}, "ground_state": {"method": "r²SCAN", "program": "dft", "energy_above_hull_meV_per_atom": 0, "magnetic_order": "ferromagnetic"}, "notes_on_the_results": {"notes": ["The anisotropy is not settled, since the spins' response to spin–orbit coupling could not be solved.", "The remaining notes are on the crystal's structure and ground state.", "The ground state's Fermi level lies about 0.5 eV below a gap of about 1.5 eV, with 1 hole between them for every 12 atoms."]}, "run_times": {"this_calculation": ["r²SCAN single point with force-theorem magnetic anisotropy, stopped by an error (12 atoms, 189 k-points, spin-polarised): 61 s on 16 vCPUs (Intel Xeon)."]}}